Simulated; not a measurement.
{"formula": "Sc3MgZn4", "space_group": "I4/mmm", "property": "electron–phonon coupling and superconductivity", "method": {"name": "Harmonic phonons and their coupling to the electrons by linear response in r²SCAN, without spin–orbit coupling, and then the isotropic Eliashberg equations, with an assumed μ* of 0.13, the conventional value (arXiv:cond-mat/9604124), which we take at the phonons' root mean square energy", "program": "dft", "known_error": "In our tests on 39 superconductors it gave 0.3 to 5.5 times the measured transition temperature, and typically 1.3 times, on 20 its λ was typically 1.5 times the value inferred from experiment, and a few metals that hardly superconduct, or don't, got transitions of up to 12 K."}, "notes": ["The mesh of phonons stands for a supercell 12 Å wide. The electrons' smearing of 0.4 eV, with which the phonons were calculated, can hide a weak charge-density wave. For the sums over the Fermi surface, the phonons and their coupling were interpolated onto a much denser mesh.", "A transition temperature of zero means that none was found down to 0.1 K."], "caution": "Some of these results are doubtful; see the notes after them.", "values": {"electron_phonon_coupling_lambda": 0.27, "lambda_by_the_element_that_moves": {"Sc": 0.09, "Mg": 0.02, "Zn": 0.15}, "three_lowest_branches_share_of_lambda_percent": 26, "most_strongly_coupled_share_of_the_zone_that_gives_half_of_lambda_percent": 37, "superconducting_temperature_K": 0.0, "superconducting_temperature_at_other_mu_star_K": {"0.10": 0, "0.16": 0}, "superconducting_temperature_anisotropic_K": 0.0, "sommerfeld_coefficient_with_phonon_enhancement_mJ_per_K2_per_mol_of_formula_units": 9.4, "states_of_both_spins_at_fermi_level_per_eV_per_atom": 0.39, "plasma_energy_eV": 3.5, "root_mean_square_fermi_speed_1e6_m_per_s": 0.46, "coupling_weighted_logarithmic_mean_phonon_energy_meV": 15, "coupling_weighted_root_mean_square_phonon_energy_meV": 19, "lambda_times_mean_square_phonon_energy_meV2": 100, "phonon_energy_below_which_half_of_lambda_lies_meV": 14, "highest_phonon_energy_meV": 33}, "structure": {"cell": {"a": 4.629, "c": 13.407}, "sites": [["Sc", "2a", 0, 0, 0], ["Sc", "4e", 0, 0, 0.2572], ["Mg", "2b", 0, 0, 0.5], ["Zn", "8g", 0, 0.5, 0.1213]], "relaxed_in": "r²SCAN", "starting_structure": "a guess, made by putting other elements into another crystal's structure, and relaxing or resizing it with learned potentials"}, "ground_state": {"method": "r²SCAN", "program": "dft", "energy_above_hull_meV_per_atom": 0, "magnetic_order": "none"}, "notes_on_the_results": {"notes": ["With an eighth of the points on the mesh for the Fermi surface, λ comes out 1% lower. The full mesh's density of states is within 3% of the converged one. The phonons' own mesh wasn't refined. The phonons were calculated directly at none of the wavevectors that would double the primitive cell, so an instability there could be missed."]}, "run_times": {"this_property": ["r²SCAN single point, 2 runs (8 atoms): 5 s (75 k-points) and 16 s (800 k-points) on 4 vCPUs (Intel Xeon).", "r²SCAN relaxation (8 atoms, 256 k-points, 2 steps): 10 s on 4 vCPUs (Intel Xeon).", "r²SCAN DFPT electron–phonon coupling with its ground state, Boltzmann resistivity and Eliashberg equations (8 atoms, 243 k-points, 9-point q-mesh, 4,608-point fine k- and q-mesh): 24 min on 60 vCPUs (Intel Xeon).", "Together these used 24 vCPU-hours."]}}